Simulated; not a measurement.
{"material": "amorphous SiO₂/largely crystalline HfO₂ with an oxide layer of 75% Al and 25% Hg", "family": "dipole layers between amorphous silica and largely crystalline hafnia", "design": {"dopant": "Al", "codopant": "Hg", "share": 25}, "added_cations_1e14_per_cm2": {"Al": 5.44, "Hg": 1.81}, "method": "Learned potentials made this structure. NEP89 quenched the two films, and PET-MAD relaxed them, and then, with every mass set to 25 u, melted the middle of the stack at 5000 K, held it at 3200 K for 4.5 ps, cooled it to 1400 K in 9 ps and then to 100 K, and relaxed it. r²SCAN at 500 eV (PAW, Γ point, dipole correction) then relaxed it for up to 12 steps, towards 0.12 eV/Å. Atoms tagged 0 stayed where the potentials put them, and those tagged 2 moved as one body. The undoped stacks' and crystalline oxides' values were calculated beforehand in the DFT code, with the same PAW files. A threshold shift is the vacuum step of a blank, which is the same stack with a layer of HfO₂, less this stack's.", "check_against_measurements": "This method missed its check: for six elements, differences between mean shifts were 0.32 V off, where 0.25 was allowed and predicting no change gives 0.44. That supports a large change's direction, and not its size. The other quantities are unchecked. Measured with Al alone, in other stacks: +40 mV for each 10¹⁴/cm² (Suarez-Segovia et al., IEEE Electron Device Letters), and +0.12 V for 0.56 nm of its oxide (Zheng et al., IEEE Transactions on Electron Devices, 2022). No measured shift was compared for Hg.", "limits": "There is no silicon channel, gate metal or fixed charge, and the layer was put at the interface by hand. The potentials have no explicit long-range electrostatics. PET-MAD's energies favour large dipoles more than r²SCAN's do, so it probably exaggerates differences between layers. The slab's free faces can set its gap. The melt's height is fixed by an assumed volume for each oxide, which the added thickness mostly repeats.", "note": "This is one small glass. Its step scatters from glass to glass by 0.6 to 1.2 V, depending on the layer, so only the mean of many is a prediction. A state's shares are as the DFT code divides it among the atoms, and another division would give other shares.", "zero_of_the_shifts": "The blank only adds HfO₂ to HfO₂, which should shift nothing, yet its vacuum step lies 0.26 ± 0.05 V from that of the stack with no layer, for an unknown cause. So the zero of these shifts is unsure by about that much, and those from the blank were mostly more negative than the measured ones.", "threshold_shift_of_all_cells_V": {"mean": -0.363, "standard_error": 0.088, "cells": 101, "mean_from_the_stack_with_no_layer": -0.082}, "r2SCAN": {"vacuum_step_hafnia_less_silica_eV": -0.154, "slab_gap_eV": 1.301, "highest_filled_state_shares": {"O": 0.96, "Si": 0.0, "Hf": 0.04, "Al": 0.0, "Hg": 0.0}, "lowest_empty_state_shares": {"O": 0.45, "Si": 0.01, "Hf": 0.02, "Al": 0.0, "Hg": 0.51}, "threshold_shift_V": -0.822, "largest_force_left_eV_per_angstrom": 0.493, "dopants": {"Al": {"effective_coordination_number": 4.02, "oxygen_bond_angstrom": 1.776, "share_of_its_oxygens_on_Si": 0.35, "share_of_its_oxygens_on_Hf": 0.65}, "Hg": {"effective_coordination_number": 2.55, "oxygen_bond_angstrom": 2.122, "share_of_its_oxygens_on_Si": 0.33, "share_of_its_oxygens_on_Hf": 1.0}}, "Si_O_Si_bridges": 43, "oxygens_on_one_Si": 10, "O_O_bonds": 0}, "structure_from_the_learned_potentials": {"cell_angstrom": [10.5, 10.5, 29.0], "elements": "O O O O O O Si O Si Si Si O O O O O Si Si Si O O O O O O Si Si Si O O O Si O O O O Si O O O O Si O O O O Si Si O O Si Si O O Si O O O O O Si Si Si Si O O O Si O O O Si O O Hf O O Hf O Hf O O O Hf O Hf O O O O Hf O Hf Hf Hf Hf O O O O O O Hf O O O Hf O Hf O O O O Hf O O Hf Hf O O O Hf O O Hf O Hf O O O Hf Hf O O O Hf Hf O O O O Hf O O O Al O Hg Al Hg Al Al O O O O O O O Al O Al O", "tags": "1011100110110100010100100110001000010111100100001000111100111110010101012111221222212211122121112112112221111211222212122112211221112212211122211111111111111111111", "positions_angstrom": [[7.874, 2.646, 10.0], [5.072, 6.774, 6.712], [5.14, 6.554, 10.269], [7.64, 4.581, 11.635], [0.811, 8.614, 12.17], [7.881, 7.636, 6.375], [1.552, 8.604, 6.717], [5.764, 8.817, 10.981], [4.468, 5.136, 9.959], [4.148, 9.952, 6.55], [8.341, 10.453, 11.893], [4.433, 7.835, 13.115], [2.979, 3.093, 6.619], [3.524, 2.624, 12.769], [3.766, 5.393, 8.442], [9.77, 1.144, 8.807], [4.413, 2.364, 6.851], [4.252, 7.919, 14.728], [8.202, 1.289, 9.21], [5.672, 4.05, 9.874], [1.189, 4.68, 8.201], [5.832, 3.13, 6.543], [3.09, 8.539, 10.958], [2.469, 7.542, 7.582], [9.342, 5.638, 5.654], [1.507, 8.296, 10.667], [3.442, 1.136, 12.164], [9.357, 4.074, 6.1], [6.7, 7.83, 8.566], [0.802, 9.751, 7.581], [1.113, 6.863, 9.992], [0.252, 5.694, 9.062], [4.373, 0.968, 6.002], [9.897, 6.681, 8.062], [2.63, 5.498, 6.119], [7.772, 6.93, 10.58], [3.447, 0.871, 9.004], [9.928, 0.488, 11.834], [0.885, 9.64, 9.981], [6.101, 2.506, 12.038], [9.538, 6.299, 12.375], [7.42, 2.819, 6.823], [1.883, 1.278, 8.821], [5.184, 6.813, 15.424], [0.444, 3.66, 6.012], [4.423, 2.023, 8.439], [1.805, 4.212, 6.744], [0.62, 0.262, 8.82], [8.415, 8.906, 12.339], [3.784, 10.035, 8.142], [9.432, 7.019, 6.521], [6.34, 7.835, 6.989], [4.015, 2.886, 17.607], [9.718, 5.039, 10.091], [6.374, 7.564, 10.128], [3.564, 4.768, 11.278], [8.34, 2.939, 5.414], [7.462, 1.465, 7.756], [4.367, 10.374, 12.625], [3.672, 0.973, 10.571], [3.798, 4.276, 12.88], [8.669, 5.725, 11.176], [4.412, 8.904, 11.899], [3.541, 6.37, 7.167], [8.438, 3.956, 7.498], [7.859, 0.114, 10.291], [2.795, 9.296, 5.845], [6.767, 3.404, 10.92], [5.598, 9.187, 6.425], [1.927, 0.656, 12.546], [0.24, 7.899, 5.978], [0.617, 10.279, 12.657], [7.812, 2.943, 21.567], [0.569, 3.987, 15.587], [10.236, 6.425, 19.18], [1.326, 5.143, 19.422], [7.812, 9.944, 21.568], [3.974, 1.189, 22.065], [1.252, 1.093, 19.21], [1.308, 6.438, 23.16], [7.856, 1.191, 23.525], [10.34, 6.44, 21.766], [10.34, 2.94, 21.768], [3.022, 6.384, 19.222], [2.603, 4.689, 23.536], [1.309, 2.938, 23.16], [0.095, 6.674, 14.794], [3.018, 5.771, 17.158], [9.693, 9.73, 17.898], [7.856, 4.691, 23.523], [6.563, 2.938, 23.154], [9.258, 8.136, 19.991], [9.226, 4.689, 22.052], [9.329, 3.056, 15.641], [1.646, 5.642, 15.53], [4.894, 9.736, 19.257], [0.162, 1.189, 23.58], [1.366, 7.768, 19.154], [3.903, 8.09, 20.014], [5.416, 1.188, 23.586], [9.169, 4.776, 19.948], [5.733, 4.429, 16.217], [1.309, 9.938, 23.16], [0.162, 4.69, 23.582], [2.562, 6.442, 21.578], [4.378, 9.414, 15.344], [8.08, 3.118, 19.195], [5.621, 1.859, 15.08], [8.974, 6.8, 16.25], [10.338, 9.938, 21.769], [6.513, 8.416, 19.854], [4.437, 1.118, 19.956], [5.087, 9.939, 21.773], [6.563, 6.438, 23.154], [2.603, 1.192, 23.537], [5.416, 8.188, 23.585], [1.179, 9.788, 18.571], [9.226, 1.189, 22.053], [0.145, 6.255, 17.244], [2.561, 2.943, 21.577], [7.813, 6.442, 21.567], [6.807, 6.458, 19.562], [8.732, 1.235, 19.85], [2.604, 8.191, 23.534], [3.975, 8.188, 22.063], [8.184, 6.636, 18.138], [8.149, 9.825, 19.302], [5.416, 4.688, 23.585], [7.855, 8.19, 23.522], [0.14, 9.82, 14.119], [4.891, 3.016, 19.317], [9.709, 7.937, 13.484], [0.162, 8.187, 23.582], [5.087, 2.938, 21.773], [8.896, 3.571, 17.47], [6.563, 9.937, 23.155], [9.226, 8.188, 22.052], [5.151, 6.436, 18.39], [1.249, 9.858, 16.515], [6.506, 4.389, 19.701], [5.087, 6.438, 21.771], [3.974, 4.688, 22.064], [2.561, 9.945, 21.578], [6.472, 2.453, 18.101], [7.674, 3.336, 14.423], [4.78, 5.801, 16.787], [2.681, 7.684, 15.29], [0.145, 3.41, 12.72], [5.446, 2.684, 16.566], [1.322, 3.094, 19.281], [2.888, 9.289, 16.234], [6.544, 4.778, 14.636], [7.863, 5.885, 14.99], [9.54, 1.187, 15.81], [2.714, 4.951, 13.913], [6.526, 10.28, 18.291], [3.284, 9.59, 17.952], [7.646, 0.737, 13.074], [5.27, 4.636, 13.428], [10.016, 10.032, 15.948], [8.966, 8.612, 15.457], [6.64, 2.009, 13.674], [3.864, 4.665, 19.981]]}, "structure_after_r2SCAN": {"cell_angstrom": [10.5, 10.5, 29.0], "elements": "O O O O O O Si O Si Si Si O O O O O Si Si Si O O O O O O Si Si Si O O O Si O O O O Si O O O O Si O O O O Si Si O O Si Si O O Si O O O O O Si Si Si Si O O O Si O O O Si O O Hf O O Hf O Hf O O O Hf O Hf O O O O Hf O Hf Hf Hf Hf O O O O O O Hf O O O Hf O Hf O O O O Hf O O Hf Hf O O O Hf O O Hf O Hf O O O Hf Hf O O O Hf Hf O O O O Hf O O O Al O Hg Al Hg Al Al O O O O O O O Al O Al O", "tags": "1011100110110100010100100110001000010111100100001000111100111110010101012111221222212211122121112112112221111211222212122112211221112212211122211111111111111111111", "positions_angstrom": [[7.894, 2.62, 10.021], [5.072, 6.774, 6.712], [5.118, 6.478, 10.28], [7.612, 4.456, 11.662], [0.81, 8.508, 12.13], [7.881, 7.636, 6.375], [1.552, 8.604, 6.717], [5.773, 8.719, 11.004], [4.454, 5.068, 9.917], [4.148, 9.952, 6.55], [8.312, 10.244, 11.761], [4.397, 7.599, 13.036], [2.979, 3.093, 6.619], [3.464, 2.464, 12.692], [3.766, 5.393, 8.442], [9.77, 1.144, 8.807], [4.413, 2.364, 6.851], [4.191, 7.568, 14.648], [8.202, 1.289, 9.21], [5.682, 4.003, 9.854], [1.189, 4.68, 8.201], [5.832, 3.13, 6.543], [3.092, 8.438, 10.906], [2.469, 7.542, 7.582], [9.342, 5.638, 5.654], [1.507, 8.258, 10.629], [3.382, 0.959, 12.15], [9.357, 4.074, 6.1], [6.7, 7.83, 8.566], [0.802, 9.751, 7.581], [1.086, 6.812, 10.006], [0.252, 5.694, 9.062], [4.373, 0.968, 6.002], [9.897, 6.681, 8.062], [2.63, 5.498, 6.119], [7.727, 6.777, 10.505], [3.447, 0.871, 9.004], [9.86, 0.376, 11.841], [0.891, 9.619, 9.978], [6.047, 2.303, 11.926], [9.576, 6.093, 12.222], [7.42, 2.819, 6.823], [1.883, 1.278, 8.821], [5.106, 6.462, 15.36], [0.444, 3.66, 6.012], [4.423, 2.023, 8.439], [1.805, 4.212, 6.744], [0.62, 0.262, 8.82], [8.485, 8.678, 12.093], [3.784, 10.035, 8.142], [9.432, 7.019, 6.521], [6.34, 7.835, 6.989], [3.902, 2.332, 17.381], [9.691, 4.927, 10.001], [6.343, 7.489, 10.1], [3.487, 4.622, 11.157], [8.34, 2.939, 5.414], [7.462, 1.465, 7.756], [4.293, 10.198, 12.63], [3.657, 0.84, 10.568], [3.7, 4.095, 12.739], [8.593, 5.562, 11.041], [4.391, 8.744, 11.887], [3.541, 6.37, 7.167], [8.438, 3.956, 7.498], [7.848, 0.039, 10.194], [2.795, 9.296, 5.845], [6.719, 3.299, 10.905], [5.598, 9.187, 6.425], [1.857, 0.532, 12.547], [0.24, 7.899, 5.978], [0.558, 10.142, 12.632], [7.704, 2.246, 21.344], [0.348, 3.613, 14.955], [10.116, 5.737, 18.981], [1.195, 4.447, 19.122], [7.703, 9.247, 21.345], [3.865, 0.492, 21.842], [1.09, 0.402, 19.162], [1.2, 5.741, 22.937], [7.748, 0.494, 23.302], [10.232, 5.743, 21.543], [10.231, 2.243, 21.545], [2.913, 5.718, 19.108], [2.495, 3.992, 23.313], [1.2, 2.241, 22.937], [0.039, 6.443, 14.605], [2.923, 5.245, 16.95], [9.563, 9.081, 17.726], [7.747, 3.993, 23.3], [6.455, 2.24, 22.931], [9.132, 7.431, 19.762], [9.117, 3.992, 21.829], [9.139, 2.615, 15.524], [1.538, 5.376, 15.49], [4.794, 9.072, 19.114], [0.054, 0.491, 23.358], [1.234, 7.065, 18.979], [3.778, 7.424, 19.806], [5.308, 0.49, 23.363], [9.02, 4.134, 19.733], [5.635, 3.978, 16.01], [1.201, 9.24, 22.938], [0.053, 3.992, 23.359], [2.454, 5.745, 21.356], [4.234, 9.055, 15.271], [7.957, 2.462, 19.013], [5.432, 1.458, 14.836], [8.853, 6.431, 16.096], [10.23, 9.241, 21.546], [6.399, 7.727, 19.666], [4.34, 0.463, 19.723], [4.978, 9.241, 21.55], [6.454, 5.74, 22.931], [2.495, 0.495, 23.314], [5.307, 7.49, 23.362], [1.07, 9.115, 18.511], [9.118, 0.492, 21.83], [0.033, 5.657, 16.961], [2.452, 2.246, 21.354], [7.705, 5.745, 21.344], [6.733, 5.784, 19.399], [8.578, 0.564, 19.608], [2.495, 7.494, 23.311], [3.867, 7.491, 21.84], [8.067, 6.034, 17.889], [7.998, 9.146, 19.135], [5.307, 3.991, 23.362], [7.747, 7.493, 23.299], [0.051, 9.62, 14.073], [4.779, 2.361, 19.102], [9.659, 7.837, 13.423], [0.053, 7.49, 23.359], [4.978, 2.241, 21.55], [8.858, 3.108, 17.334], [6.454, 9.24, 22.932], [9.118, 7.491, 21.829], [5.036, 5.782, 18.267], [1.109, 9.35, 16.431], [6.387, 3.719, 19.503], [4.979, 5.74, 21.548], [3.865, 3.991, 21.841], [2.452, 9.247, 21.355], [6.389, 1.874, 17.819], [7.556, 2.927, 14.261], [4.697, 5.326, 16.634], [2.6, 7.258, 15.176], [0.151, 4.438, 12.973], [5.33, 2.213, 16.354], [1.207, 2.402, 19.13], [2.752, 8.88, 16.137], [6.454, 4.407, 14.475], [7.839, 5.454, 14.808], [9.41, 0.775, 15.753], [2.507, 4.733, 13.692], [6.399, 9.609, 18.1], [3.12, 8.986, 17.856], [7.49, 0.357, 12.946], [5.155, 4.479, 13.293], [9.882, 9.626, 15.966], [8.821, 8.278, 15.266], [6.493, 1.627, 13.509], [3.729, 3.966, 19.76]]}, "run_times": ["melt and quench of 2 cells with the learned potential PET-MAD, 64 runs (163 atoms): 2,232 to 5,127 s each on 4 vCPUs (AMD EPYC, Intel Xeon).", "r²SCAN relaxation, 123 runs (163 atoms): 96 to 1,731 s each on 16 vCPUs (AMD EPYC, Intel Xeon).", "HSE06 single point, 3 runs (163 atoms): 412 to 767 s each on 16 vCPUs (AMD EPYC, Intel Xeon)."]}